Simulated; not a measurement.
{"material": "rutile TiO₂ with 1 La for Ti and 1 F for O in 8 formula units, in the lowest arrangement found, stress-free", "wanted": "its energy against competing phases", "series": ["rutile TiO₂ with 1 M for Ti and 1 F for O in 8 formula units, in the lowest arrangement found, stress-free: M changes", "rutile TiO₂ with 1 La for Ti in 8 formula units, made neutral, in the lowest arrangement found, stress-free: what makes it neutral changes", "rutile TiO₂ with n times 1 La for Ti and 1 F for O, in the lowest arrangement found, stress-free: the share changes"], "method": "Plane-wave PAW DFT in VASP 6.6.1 (a patched build, r10), at 0 K and without spin, in a neutral periodic cell, Ti₇LaO₁₅F. It has a cutoff of 600 eV, mostly the GW potentials, a correction for Pulay stress, and 16 k-points, moved a quarter of a step off Γ. The learned potential PET-MAD relaxed all 5 distinct arrangements of the added and missing atoms. It then searched for distortions from 184 shaken starts, and PBEsol relaxed its lowest 2 minima and went on from the lowest. The arrangements had two searches, of which the second and longer favoured symmetric ones, and replaced the first only if PBEsol put it 3 meV per formula unit lower. Each functional relaxed the atoms and the lattice itself, and went on downhill wherever a vibration at Γ was unstable, alone or with a strain, whose stiffness was taken from the learned potential. So only distortions with this cell's period were tried. Each other phase has its own search and relaxations, in a cell and on a k-mesh of its own. The α-PbO₂-type cell had no test of its vibrations in DFT. HSE06's energies are for the r²SCAN+rVV10 structures, as PBEsol's on a fine k-mesh plus the hybrid's change from it on a coarse one.", "definitions": "A formula unit is that of the undoped host, TiO₂, with its share of any added or missing atoms. Energies have no zero-point or thermal part, and no surfaces. A cell's framework is the bonds of the cations on Ti's sites, up to 1.3 times each one's mean length. The cell counts as its phase while it keeps most of the ideal framework's bonds, gains few others, and keeps roughly its shape, so it may be tilted, distorted, or rebuilt around a dopant. Coordinations are Hoppe's effective ones.", "known_errors": ["Against measurements, where the first method is judged by marks that were set beforehand.", "The enthalpy from undoped rutile to anatase, brookite and α-PbO₂-type TiO₂, in r²SCAN+rVV10, PBEsol, the LDA and HSE06: 3 changes are off by 169%, 287%, 240% and 305% of their mean size (mark 50%); the sign is right in 0, 0, 0 and 0 of 3 (mark 100%). That misses.", "Every method here puts undoped anatase, brookite and α-PbO₂-type TiO₂ below rutile, though all three are measured to lie above it.", "In four cases, finer k-meshes moved these energies by up to 1.5 meV per formula unit (6% of that difference), and HSE06's by up to 4 meV (1% of that one).", "A doped cell is one arrangement, and not an average over them. So the arrangement, and the cell's shape, can decide the sign of a change, and of a trend with the share.", "The learned potential slightly favours polar forms. Of the first 135 cells that were searched again from another seed, two ended lower, by 1 and 4 meV per formula unit. "], "doubts": ["Some of these results are doubtful; see the notes after them."], "the anatase phase's energy over the rutile one's, in meV per formula unit": {"r²SCAN+rVV10": -46.0, "PBEsol": -67.8, "LDA": -77.5, "HSE06": -73.3, "methods_agree_on_the_sign": "yes"}, "the α-PbO₂-type phase's energy over the rutile one's, in meV per formula unit": {"r²SCAN+rVV10": -48.6, "PBEsol": -14.4, "LDA": -74.7, "HSE06": 48.2, "methods_agree_on_the_sign": "no"}, "changes": {"from": "rutile TiO₂, stress-free", "the anatase phase's energy over the rutile one's, in meV per formula unit": {"r²SCAN+rVV10": -41.7, "PBEsol": -5.0, "LDA": -42.9, "HSE06": 18.0, "methods_agree_on_the_sign": "no"}, "the α-PbO₂-type phase's energy over the rutile one's, in meV per formula unit": {"r²SCAN+rVV10": -22.0, "PBEsol": 8.0, "LDA": -46.2, "HSE06": 54.4, "methods_agree_on_the_sign": "no"}}, "each_phase_in_r²SCAN+rVV10": {"rutile": {"space_group": "P1", "a_b_c_A": [4.949, 4.931, 2.983], "volume_per_formula_unit_A3": 35.93, "mean_bond_A_and_coordination": {"Ti": [1.92, 5.3], "La": [2.363, 5.7]}, "framework's_bonds": {"ideal": 48, "lost": 3, "new": 1}, "largest_shift_from_an_ideal_site_A": 0.58, "HSE06_gap_eV": 4.27}, "anatase": {"space_group": "Cm", "a_b_c_A": [3.77, 3.776, 10.361], "volume_per_formula_unit_A3": 36.87, "mean_bond_A_and_coordination": {"Ti": [1.938, 5.8], "La": [2.35, 5.7]}, "framework's_bonds": {"ideal": 48, "lost": 1, "new": 0}, "largest_shift_from_an_ideal_site_A": 0.85, "HSE06_gap_eV": 3.74}, "α-PbO₂-type": {"space_group": "P1", "a_b_c_A": [4.7, 5.551, 4.97], "volume_per_formula_unit_A3": 32.33, "mean_bond_A_and_coordination": {"Ti": [1.946, 5.5], "La": [2.439, 7.4]}, "framework's_bonds": {"ideal": 48, "lost": 2, "new": 5}, "largest_shift_from_an_ideal_site_A": 1.02, "HSE06_gap_eV": 4.19}}, "notes_on_the_results": {"doubts": ["The rutile cell is partly rebuilt, since its framework has 1 bond that the ideal phase lacks.", "The α-PbO₂-type cell may be better seen as another phase, since in r²SCAN+rVV10 2 of its Ti's octahedra have twisted into trigonal prisms.", "The α-PbO₂-type cell is partly rebuilt, since its framework has 5 bonds that the ideal phase lacks."]}, "run_times": ["a search with the learned potential PET-MAD, 3 runs (24 atoms): 73 to 151 s each on 16 vCPUs (AMD EPYC, Intel Xeon).", "a search with the learned potential PET-MAD, 3 runs (24 atoms): 138 to 224 s each on 32 vCPUs (AMD EPYC, Intel Xeon).", "PBEsol relaxation in VASP, 13 runs (24 atoms): 96 to 489 s each on 16 vCPUs (AMD EPYC, Intel Xeon).", "PBEsol forces on displaced atoms in VASP, 18 runs (24 atoms): 686 to 1,675 s each on 16 vCPUs (AMD EPYC, Intel Xeon).", "r²SCAN+rVV10 relaxation in VASP, 3 runs (24 atoms): 438 to 1,556 s each on 16 vCPUs (AMD EPYC, Intel Xeon).", "PBEsol permittivity and Born charges by perturbation theory in VASP, 3 runs (24 atoms): 991 to 1,533 s each on 16 vCPUs (AMD EPYC).", "r²SCAN+rVV10 forces on displaced atoms in VASP, 13 runs (24 atoms): 761 to 1,597 s each on 16 vCPUs (AMD EPYC, Intel Xeon).", "r²SCAN+rVV10 relaxation under constant forces in VASP, 2 runs (24 atoms): 1,649 to 2,116 s each on 16 vCPUs (AMD EPYC).", "r²SCAN+rVV10 levels on a fine mesh in VASP (24 atoms): 735 s on 16 vCPUs (AMD EPYC).", "PBEsol relaxation under constant forces in VASP, 2 runs (24 atoms): 260 to 283 s each on 16 vCPUs (Intel Xeon).", "PBEsol levels on a fine mesh in VASP, 4 runs (24 atoms): 213 to 371 s each on 16 vCPUs (AMD EPYC, Intel Xeon).", "LDA relaxation in VASP, 3 runs (24 atoms): 132 to 357 s each on 16 vCPUs (AMD EPYC, Intel Xeon).", "LDA forces on displaced atoms in VASP, 9 runs (24 atoms): 146 to 719 s each on 16 vCPUs (AMD EPYC, Intel Xeon).", "LDA permittivity and Born charges by perturbation theory in VASP (24 atoms): 1,652 s on 16 vCPUs (Intel Xeon).", "LDA relaxation under constant forces in VASP, 2 runs (24 atoms): 255 to 312 s each on 16 vCPUs (AMD EPYC).", "LDA levels on a fine mesh in VASP (24 atoms): 241 s on 16 vCPUs (AMD EPYC).", "HSE06 single point in VASP, 3 runs (24 atoms): 645 to 758 s each on 32 vCPUs (AMD EPYC, Intel Xeon).", "dielectric-dependent hybrid single point in VASP (24 atoms): 499 s on 32 vCPUs (Intel Xeon)."]}